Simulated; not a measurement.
{"formula": "Li3Rh2US6", "space_group": "C2/m", "property": "altermagnetism and spin splitting", "method": {"name": "r²SCAN", "program": "dft", "known_error": "Its classing of a given order agreed with a second analysis for all 137 antiferromagnets in our tests, so it is as sure as the calculated order and structure."}, "notes": ["These values belong to the calculated collinear order, which may well not be the real one, and another order would have others.", "The values leave out spin–orbit coupling.", "The remaining notes are on the crystal's structure and ground state.", "A partly filled 5f shell has several states in r²SCAN, and a calculation can end in one that is up to 0.1 eV per atom above the lowest, with another gap and another ranking of the magnetic orders.", "The moments on uranium are the spins alone, without the orbital moment, which opposes the spin and is usually as large or larger. The real moments on uranium, and their order, may be quite different, or they may vanish.", "r²SCAN puts the filled 5f levels of uranium too high and the empty ones too low, so the real gap may be much wider than r²SCAN's.", "r²SCAN can choose the wrong magnetic order, or give one to a crystal that really has none."], "structure": {"cell": {"a": 6.181, "b": 10.688, "c": 6.524, "beta": 108.25}, "sites": [["Li", "2a", 0, 0, 0], ["Li", "4g", 0, 0.334, 0], ["Rh", "4h", 0, 0.1671, 0.5], ["U", "2d", 0, 0.5, 0.5], ["S", "4i", 0.2112, 0, 0.7344], ["S", "8j", 0.2392, 0.1838, 0.2676]], "relaxed_in": "r²SCAN", "starting_structure": "a calculated one from the Alexandria database"}, "values": {"is_altermagnet": false, "largest_spin_moment_within_a_sphere_μB": 1.97}, "ground_state": {"method": "r²SCAN", "program": "dft", "energy_above_hull_meV_per_atom": 33, "magnetic_order": "antiferromagnetic"}, "notes_on_the_results": {"notes": ["In the calculated order, spins are opposed in 2/3 of the U–U pairs at 6.18 Å and in none at 6.52 Å. The real crystal's pattern can be another.", "It isn't an altermagnet, since a translation takes one spin's atoms to the other's, which makes the two spins' bands the same at every k-point. None of the orders that were searched is one."]}}